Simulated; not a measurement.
{"formula": "Cs2ZrW3O12", "space_group": "C2", "property": "band gap under pressure", "method": {"name": "r²SCAN, from cells of slightly less and more volume with the shape and atoms relaxed, at 0 K", "program": "dft", "known_error": "In our tests of r²SCAN on nine mostly stiff crystals without moments, the gap's dE/d ln V was on average 1.0 eV from the measured one and its dE/dP 7 meV per GPa, though a soft crystal's error per GPa can be many times that."}, "notes": ["The slopes leave out spin–orbit coupling, which can change them.", "The remaining notes are on the crystal's structure and ground state.", "In a wide-gap oxide of Ti, V, Nb, Ta, Mo or W, the gap in r²SCAN is typically 0 to 15% below the measured edge of absorption, by our tests."], "values": {"gap_slope_with_pressure_meV_per_GPa": -12.2, "gap_slope_with_log_volume_eV": 1.12, "least_direct_gap_slope_with_log_volume_eV": 1.31, "hydrostatic_bulk_modulus_GPa": 91.4}, "structure": {"cell": {"a": 12.877, "b": 7.465, "c": 7.391, "beta": 125.52}, "sites": [["Cs", "4c", 0.1285, 0, 0.8789], ["Zr", "2a", 0, 0.4683, 0], ["W", "2b", 0, 0.516, 0.5], ["W", "4c", 0.247, 0.2602, 0.5147], ["O", "4c", 0.0626, 0.4694, 0.7955], ["O", "4c", 0.1273, 0.3029, 0.5628], ["O", "4c", 0.1215, 0.6724, 0.5539], ["O", "4c", 0.1353, 0.2759, 0.204], ["O", "4c", 0.1317, 0.6666, 0.2044], ["O", "4c", 0.1897, 0.9828, 0.4402]], "relaxed_in": "r²SCAN", "starting_structure": "a calculated one from the Materials Project"}, "ground_state": {"method": "r²SCAN", "program": "dft", "energy_above_hull_meV_per_atom": 0, "band_gap_eV": 3.39, "band_gap_with_spin_orbit_eV": 3.34, "magnetic_order": "none"}, "notes_on_the_results": {"notes": ["With 2% less and more volume (steps of 0.02 in ln V), and the shape and atoms relaxed, the pressure changes by +1.95 and −1.71 GPa, which is a bulk modulus of 91.4 GPa. Each 1% of volume changes a by 0.34%, b by 0.43% and c by 0.27%, and the angles too.", "The r²SCAN gap changes by −22 meV when squeezed and by +22 meV when stretched, so dE/d ln V is 1.12 eV and dE/dP is −12.2 meV per GPa.", "The least direct gap changes by −26 meV when squeezed and by +26 meV when stretched, so its dE/d ln V is 1.31 eV and its dE/dP is −14.3 meV per GPa."]}, "run_times": {"this_property": ["r²SCAN relaxation in a fixed cell, 9 runs (18 atoms, 5×5×5 k-mesh): from 20 s (4 steps) to 93 s (7 steps) on 16 vCPUs, summing to 7.3 min.", "r²SCAN single point with band energies, 3 runs (18 atoms, 3×3×3 k-mesh, bands at 26 k-points): 34 s each on 4 vCPUs (Intel Xeon), summing to 1.7 min.", "Together these used 2.1 vCPU-hours."]}}